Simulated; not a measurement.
{"formula": "LiGdF4", "space_group": "I4_1/a", "property": "the elastic constants, and the bulk, shear and Young's moduli", "method": {"name": "small strains, starting from the crystal as relaxed in BEEF-vdW", "program": "VASP 6.6.1", "run_in": "BEEF-vdW", "as_run": ["VASP strained the relaxed crystal, in BEEF-vdW."], "in_general": "The cell is strained slightly along each independent direction, its atoms are relaxed, and the elastic constants are read from the stresses, in the ground state's own method and magnetic order. The moduli are Hill's means for a dense polycrystal at 0 K. They say how a perfect crystal gives at first, and nothing of when it yields or breaks. Our DFT code, VASP or ABINIT gives the forces and stresses, and our own scripts fit the constants to them. Outside our DFT code they also relax the atoms, and they correct VASP's stress for its cutoff."}, "notes": ["VASP strained the relaxed crystal, in BEEF-vdW."], "structure": {"origin_choice": 2, "cell": {"a": 5.311, "c": 11.178}, "sites": [["Li", "4a", 0, 0.25, 0.125], ["Gd", "4b", 0, 0.25, 0.625], ["F", "16f", 0.1617, 0.0295, 0.7951]], "relaxed_in": "BEEF-vdW", "starting_structure": "a calculated one, made by putting other elements into a structure from the Materials Project or the Crystallography Open Database and relaxing it with the learned potential PET-OMat"}, "values": {"bulk_modulus_in_GPa": 72, "shear_modulus_in_GPa": 32, "Young's_modulus_in_GPa": 83}, "notes_on_the_results": {"notes": ["Elastic constants in GPa (atoms relaxed under strains of about 1%, x along a and y in the plane of a and b): C₁₁ = 107, C₁₂ = 47.8, C₁₃ = 52.9, C₃₃ = 135, C₄₄ = 35.5, C₆₆ = 28.5, C₁₆ = 9.7.", "A polycrystal, by Hill's mean: bulk modulus 72.5 GPa, shear modulus 31.9 GPa, Young's modulus 83.5 GPa, Poisson's ratio 0.31."]}, "run_times": {"this_calculation": ["The learned potential PET-OMat, finite-difference Hessian to precondition DFT's relaxation, 5 runs (12 atoms): 11 to 13 s each on 4 vCPUs (AMD EPYC), summing to 59 s.", "VASP, BEEF-vdW relaxation in a fixed cell for the elastic constants, 5 runs (12 atoms, 128 k-points, spin-polarised): from 4.9 min (2 steps) to 18 min (4 steps) on 16 vCPUs, summing to 57 min.", "Together these used 15 vCPU-hours."]}}